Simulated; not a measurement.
{"formula": "BaAlGeH", "space_group": "P3m1", "property": "elastic stiffness", "method": {"name": "r²SCAN, from the stresses under strains of about 1% with the atoms relaxed, at 0 K", "program": "dft", "known_error": "In our tests of r²SCAN on semiconductors and insulators without moments, the bulk modulus was typically 6% from the measured one (167 crystals), and the shear modulus 4%, mostly too high (57)."}, "notes": ["The constants are the independent ones, in Voigt's notation, with x along a and y in the plane of a and b.", "The first three moduli are a polycrystal's, as Hill's means of Reuss's and Voigt's bounds, and they give the sound speeds and the Debye temperature. The hydrostatic bulk modulus is a single crystal's, in the limit of zero pressure. The minimum conductivity is Cahill's estimate of what vibrations alone would carry in the same solid fully disordered, at high temperature, and isn't the crystal's.", "An elastically stable crystal can still have unstable vibrations."], "values": {"bulk_modulus_GPa": 50.8, "shear_modulus_GPa": 40.6, "young_modulus_GPa": 96.1, "poisson_ratio": 0.18, "elastically_stable": true, "elastic_constants_GPa": {"C11": 127, "C12": 27.6, "C13": 23.1, "C33": 72.7, "C44": 41.8, "C14": -16.3}, "density_g_per_cm3": 4.59, "hydrostatic_bulk_modulus_GPa": 48.9, "bulk_modulus_bounds_GPa": [48.9, 52.6], "shear_modulus_bounds_GPa": [37.8, 43.4], "universal_anisotropy_index": 0.82, "bulk_over_shear_modulus": 1.25, "young_moduli_along_x_y_z_GPa": [107, 107, 65.8], "linear_compressibilities_along_x_y_z_per_TPa": [4.89, 4.89, 10.6], "longitudinal_sound_speed_km_per_s": 4.78, "transverse_sound_speed_km_per_s": 2.97, "mean_sound_speed_km_per_s": 3.28, "debye_temperature_K": 351, "minimum_lattice_thermal_conductivity_W_per_m_K": 0.77}, "structure": {"cell": {"a": 4.345, "c": 5.264}, "sites": [["Ba", "1a", 0, 0, 0], ["Al", "1b", "1/3", "2/3", 0.4603], ["Ge", "1c", "2/3", "1/3", 0.5478], ["H", "1b", "1/3", "2/3", 0.1334]], "relaxed_in": "r²SCAN", "starting_structure": "a measured one, of the deuterated compound, from the Crystallography Open Database"}, "ground_state": {"method": "r²SCAN", "program": "dft", "energy_above_hull_meV_per_atom": 0, "magnetic_order": "none"}, "notes_on_the_results": {"notes": ["The remaining notes are on the crystal's structure and ground state.", "At its size, the gap in r²SCAN is typically 20 to 40% too narrow, by our tests, and can be under half the real one."]}, "run_times": {"this_property": ["r²SCAN relaxation in a fixed cell for the elastic constants, 4 runs (4 atoms, 288 k-points): from 13 s (3 steps) to 26 s (4 steps) on 4 vCPUs (AMD EPYC), summing to 71 s."]}}